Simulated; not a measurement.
{"material": "amorphous Hf₈₂Zr₁₀La₈ oxide", "nominal_atomic_percent": {"Hf": 27.7, "La": 2.7, "O": 66.22, "Zr": 3.38}, "how_its_cells_were_made": "The learned potential PET-MAD-S 1.6 cooled 6 melts of about 100 atoms (starting temperature 4300 to 4500 K) at 94 to 99 K/ps, with its pressure corrected to DFT's, to 45% of their starting temperature, and then to 300 K in a few ps. VASP, in r²SCAN+rVV10 without spin, then relaxed each glass's atoms and volume at 0 K. Springs kept the hot anions from pairing. So fast a quench leaves more disorder than a real glass has, and the composition may really crystallise or unmix.", "cell": "Number 1 of 6. One cell's values scatter about the glass's.", "atoms_in_the_cell": {"Hf": 28, "La": 2, "O": 67, "Zr": 4}, "structure": {"method": "A learned potential's quench, last relaxed in r²SCAN+rVV10 by our DFT code.", "cubic_cell_side_angstrom": 10.773, "positions_angstrom": {"Hf": [[6.93, 9.82, 8.83], [1.35, 2.77, 6.9], [10.65, 9.03, 3.8], [4.72, 3.41, 8.84], [10.44, 5.94, 5.56], [9.44, 7.17, 9.07], [4.85, 9.66, 3.71], [5.01, 8.17, 6.9], [2.11, 0.15, 1.73], [7.47, 7.06, 5.04], [5.89, 0.54, 0.88], [1.31, 3.63, 3.8], [1.89, 6.62, 2.91], [1.65, 3.19, 0.67], [6.26, 1.23, 6.54], [2.17, 0.02, 5.55], [7.05, 8.01, 1.2], [5.01, 6.25, 3.26], [7.91, 0.1, 3.35], [3.63, 5.04, 6.07], [8.9, 2.91, 1.81], [7.16, 3.8, 4.61], [1.26, 7.95, 10.73], [1.61, 5.23, 8.8], [6.72, 5.74, 8.54], [9.51, 10.3, 0.57], [4.33, 2.24, 3.48], [1.68, 7.91, 6.89]], "La": [[3.2, 10.69, 9.07], [8.9, 2.89, 8.86]], "O": [[0.66, 8.03, 2.13], [0.13, 0.15, 1.81], [0.26, 6.22, 9.96], [8.69, 5.4, 8.44], [5.37, 10.74, 9.84], [5.24, 8.46, 0.62], [8.17, 0.99, 1.4], [3.86, 7.98, 3.14], [6.54, 0.07, 4.79], [2.84, 3.31, 5.16], [7.56, 0.78, 8.12], [6.96, 7.22, 3.09], [1.61, 5.61, 6.7], [2.42, 9.53, 0.32], [3.21, 5.67, 4.13], [5.71, 8.29, 5.0], [8.81, 9.06, 8.26], [0.57, 9.61, 6.14], [5.52, 2.71, 5.1], [10.46, 3.14, 0.5], [5.75, 10.02, 7.2], [1.07, 1.63, 5.06], [7.58, 4.29, 2.64], [6.68, 3.65, 8.41], [8.48, 5.28, 5.29], [5.96, 2.04, 2.29], [3.97, 0.48, 4.71], [10.77, 3.81, 5.65], [4.74, 4.16, 2.76], [1.79, 4.64, 2.06], [1.07, 9.12, 8.7], [5.65, 6.13, 1.34], [0.36, 5.48, 3.76], [9.56, 10.73, 4.51], [5.89, 5.48, 4.91], [10.05, 8.5, 10.64], [1.14, 7.56, 4.83], [10.42, 2.76, 3.21], [10.19, 1.49, 7.1], [10.55, 7.1, 7.33], [2.4, 2.22, 2.55], [3.5, 7.06, 6.32], [2.69, 6.82, 0.97], [5.33, 7.8, 8.86], [7.94, 2.58, 6.11], [2.95, 3.79, 7.7], [6.94, 7.18, 7.01], [7.62, 7.05, 10.17], [5.34, 5.13, 10.03], [2.25, 1.37, 0.06], [5.12, 2.49, 10.69], [8.89, 9.23, 2.42], [0.41, 3.65, 8.47], [1.9, 0.94, 7.46], [7.51, 9.78, 0.06], [4.19, 0.26, 2.12], [9.34, 7.71, 4.82], [4.74, 1.74, 7.74], [1.77, 10.04, 3.69], [2.61, 7.08, 9.11], [2.73, 4.26, 10.15], [3.19, 9.42, 6.82], [9.99, 0.54, 9.69], [6.38, 9.84, 2.39], [8.15, 2.1, 3.72], [7.77, 3.47, 0.21], [5.01, 5.18, 7.48]], "Zr": [[9.73, 1.94, 5.11], [6.01, 4.0, 1.07], [10.37, 10.38, 7.95], [4.35, 6.93, 10.53]]}}, "density": {"method": "The volume that VASP's r²SCAN+rVV10 gave after the learned potential's quench.", "known_error": "It was 4% from the measured density (root mean square) in 45 oxide glasses and dense films.", "g_per_cm3": 8.91}, "thermal_conductivity": {"method": "Calculated by the harmonic theory of Allen and Feldman, in r²SCAN+rVV10 without spin, by our plane-wave PAW DFT code. That relaxed the cell's atoms again at its volume, to 0.003 eV/Å, and found its force constants by perturbation theory, at 500 eV and Γ. They were interpolated to 4×4×4 wavevectors, with the long-ranged forces of the Born charges. A mode's diffusivity sums its couplings to the others by the heat flux, and we gave that sum's delta function a Gaussian's standard deviation of 1.1 meV, which is four spacings of the lower half of the modes. The modes have Bose–Einstein statistics, and the structure is frozen at every temperature. Anharmonicity, the long free paths of sound waves, any electrons' heat and a film's interfaces are left out.", "known_error": "It usually reads low, and it failed its check on films. For about 55 bulk oxide glasses at room temperature, it gave a median 0.8 of the measured value, and 0.65 to 1.1 for eight in ten. About a quarter of those were measured as diffusivities, which we multiplied by our own heat capacities. For 19 oxide and nitride films the median was 0.8 too, but that range was 0.5 to 1.6, and it predicted the changes between one laboratory's films no better than assuming none. In–Zn and In–Ga–Zn oxides read 0.45 to 0.75, and no oxide of Hf or Zr could be checked. Other temperatures are nearly unchecked, and the cold values can be much lower still, as Si₃N₄'s was at 100 K.", "at_300_k_w_per_m_k": 0.84, "along_x_y_and_z_at_300_k_w_per_m_k": [0.837, 0.825, 0.858], "by_temperature_w_per_m_k": {"100 K": 0.42, "150 K": 0.575, "200 K": 0.693, "250 K": 0.779, "300 K": 0.84, "400 K": 0.916, "500 K": 0.958, "600 K": 0.983}}, "dielectric_response": {"method": "Perturbation theory in r²SCAN+rVV10 by our DFT code, on a shifted 2×2×2 mesh, with the ions' part from the harmonic modes at Γ. One soft mode can dominate that part in a cell.", "known_error": "These weren't themselves checked against measurements. In 356 oxide cells both constants were a median 2% above those of a method in VASP, whose static constant erred by about 25% against measured oxides. That one was 1.6 to 1.8 times too high for five of nine films with much La or Zr, and only 0.4 to 0.6 of the four highest measured constants, those of Nb₂O₅, SrTa₂O₆, LaLuO₃ and a bismuth borate.", "electronic_dielectric_constant": 4.47, "static_dielectric_constant": 22.5, "mean_born_charges_e": {"Hf": 4.99, "La": 4.56, "O": -2.52, "Zr": 5.0}}, "run_times": ["r²SCAN+rVV10 relaxation, perturbation theory with a field and Allen–Feldman sums in our DFT code (101 atoms): 820 s on 16 vCPUs (AMD EPYC)."]}